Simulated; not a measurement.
{"formula": "CsK4AuAs2", "space_group": "P6_3/mmc", "property": "orbital make-up of the electronic states", "method": {"name": "r²SCAN+rVV10, with Löwdin's projections of the states", "program": "our DFT code", "known_error": "In our tests on 61 crystals, our DFT code and VASP agreed within 0.05 eV on a centre and 1 point on a share nine times in ten, but another choice of orbitals often changes a share by 10 to 60% of itself, and typically moves a centre by 0.1 eV, or by 0.3 for an early metal's d and 0.7 for a metal's p."}, "notes": ["Our DFT code projects the states on free atoms' orbitals, made orthogonal by Löwdin's method, and our own script averages over energy, so counts and shares are approximate.", "A shell's centre is the mean energy of the middle 80% of its filled states, over all its element's atoms, and its marks are the means around their 10% and 90% points. Its count includes its share of the bonds, so a formally empty shell has one too.", "The shares of the highest filled and the lowest empty state are means over any states that are degenerate with them. Those within 0.3 eV can differ, since a flatter band nearby can outweigh that state.", "The empty d shell of Cs isn't projected on, so the other atoms' shares take in part of that weight.", "These states are calculated without spin–orbit coupling, which would split Au 5d and Cs 5p."], "caution": "Some of these results are doubtful; see the notes after them.", "structure": {"cell": {"a": 5.81, "c": 19.193}, "sites": [["Cs", "2c", "1/3", "2/3", 0.25], ["K", "4e", 0, 0, 0.1434], ["K", "4f", "1/3", "2/3", 0.0485], ["Au", "2d", "1/3", "2/3", 0.75], ["As", "4f", "1/3", "2/3", 0.6197]], "relaxed_in": "r²SCAN+rVV10", "starting_structure": "a calculated one, made by putting other elements into a structure from the Materials Project or the Crystallography Open Database and relaxing it with the learned potential PET-OMat"}, "values": {"filled_shells": {"Cs 5p": {"electrons_per_atom": 6.0, "centre_eV": -9.85, "lower_mark_eV": -10.1, "upper_mark_eV": -9.5}, "K 3p": {"electrons_per_atom": 6.0, "centre_eV": -14.91, "lower_mark_eV": -15.1, "upper_mark_eV": -14.8}, "Au 5d": {"electrons_per_atom": 9.7, "centre_eV": -3.88, "lower_mark_eV": -4.2, "upper_mark_eV": -3.2}, "As 4s": {"electrons_per_atom": 1.8, "centre_eV": -9.35, "lower_mark_eV": -10.0, "upper_mark_eV": -7.3}, "As 4p": {"electrons_per_atom": 4.6, "centre_eV": -0.89, "lower_mark_eV": -3.2, "upper_mark_eV": -0.1}}, "shares_within_0.3_eV_of_the_valence_band_top_percent": {"As 4p": 82, "Au 5d": 8, "the rest": 10}, "shares_within_0.3_eV_of_the_conduction_band_bottom_percent": {"As 4s": 18, "As 4p": 9, "Au 5d": 4, "the rest": 69}, "shares_of_the_highest_filled_state_percent": {"As 4p": 86, "Au 5d": 8, "the rest": 6}, "shares_of_the_lowest_empty_state_percent": {"As 4s": 21, "Au 5d": 4, "As 4p": 2, "the rest": 73}}, "ground_state": {"method": "r²SCAN+rVV10", "program": "our DFT code", "energy_above_hull_meV_per_atom": 9, "magnetic_order": "none"}, "notes_on_the_results": {"notes": ["Energies are from the valence-band top, and states are counted down to −12 eV, or −17 for Cs 5p, K 3p, As 4s and As 4p. A shell may have gaps between its marks, so its centre is a mean and needn't be a level. Weight in a distant band can pull a mark far out, and the centre too.", "The highest energy at which Cs 5p holds most of the states is −9.80 eV, with no empty range between that and the next filled states. The highest energy at which K 3p holds most of the states is −14.75 eV, and the next band begins 4.55 eV above that.", "The rest of the states lies in shells that aren't named, such as most elements' outer s, or in no orbital, as between the atoms. At the conduction-band bottom it is so large that the named shells are a poor description. Most metals' empty p shells aren't projected on, so their neighbours' counts and shares take in part of that weight.", "The remaining notes are on the crystal's structure and ground state.", "At its size, the gap in r²SCAN+rVV10 is typically 20 to 40% too narrow, by our tests, and can be under half the real one."]}, "run_times": {"this_property": ["Our DFT code, r²SCAN+rVV10 single point with density of states (16 atoms, 108 k-points, 363-point k-mesh for the density of states): 37 s on 16 vCPUs (Intel Xeon)."]}}